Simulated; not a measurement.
{"formula": "YAlSe3", "space_group": "Pm", "property": "spin–orbit splittings at the band edges", "method": {"name": "r²SCAN with spin–orbit coupling", "program": "dft", "known_error": "In our tests on 11 semiconductors with no atom heavier than tellurium, r²SCAN's split-off energies were typically 5% under the measured ones (in Carrier and Wei, arXiv:cond-mat/0403409), while its gaps are usually too narrow, and its spin splittings have had only one test against measurement (Sakano et al., arXiv:1205.3005)."}, "notes": ["The bands, and so the gap, were made self-consistent with spin–orbit coupling, with no atom moved.", "Coordinates of k are in the reciprocal axes of the conventional cell.", "The remaining notes are on the crystal's structure and ground state.", "The gap in r²SCAN+rVV10 is typically 20 to 30% too narrow, by our tests."], "caution": "The crystal's structure or ground state is in some doubt; see the notes after the results.", "values": {"r²SCAN_gap_without_the_coupling_eV": 2.03, "r²SCAN_gap_with_the_coupling_eV": 2.0, "valence_top_at": "zone-boundary point k = (0, 0, 0.5)", "conduction_bottom_at": "near k = (0.49, 0, 0.01)", "valence_spin_splitting_meV": 0, "valence_spin_splitting_coefficient_α_eV_Å": 0.2, "conduction_spin_splitting_meV": 0, "conduction_spin_splitting_coefficient_α_eV_Å": "under 0.05"}, "structure": {"cell": {"a": 8.766, "b": 3.881, "c": 10.061, "beta": 115.1}, "sites": [["Y", "1a", 0, 0, 0], ["Y", "1a", 0.1222, 0, 0.6799], ["Al", "1b", 0.188, 0.5, 0.4057], ["Al", "1b", 0.6724, 0.5, 0.7602], ["Se", "1a", 0.2527, 0, 0.2954], ["Se", "1a", 0.7655, 0, 0.6714], ["Se", "1b", 0.1715, 0.5, 0.9094], ["Se", "1b", 0.3729, 0.5, 0.6656], ["Se", "1b", 0.7789, 0.5, 0.0187], ["Se", "1b", 0.9486, 0.5, 0.4546]], "relaxed_in": "r²SCAN+rVV10", "starting_structure": "a calculated one from the Alexandria database"}, "ground_state": {"method": "r²SCAN+rVV10", "program": "dft", "energy_above_hull_meV_per_atom": 64, "magnetic_order": "none"}, "notes_on_the_results": {"notes": ["Without the coupling, neither edge is a threefold level that lies clear of the other bands, so no split-off energy is given.", "Spins at the valence edge: the band's two branches lie within 1 meV of each other. Near the zone-boundary point k = (0, 0, 0.5) they part by 2αk, with a linear coefficient α of 0.20 eV Å along [0 1 0] and next to nothing across it. The spins keep mostly to one axis, roughly along [1 0 3]. Their component along it makes up 100% of their squared length, with each direction of k weighted by its splitting squared. Rashba's pattern makes up 49% of the spins' squared length, with the same weights.", "Spins at the conduction edge: the band's two branches lie within 1 meV of each other. Near the zone-boundary point k = (0.5, 0, 0) they have no splitting that is linear in k, or one with a coefficient under 0.05 eV Å. The fit gives about 0.034, which is too small to be resolved here.", "The remaining notes are on the crystal's structure and ground state.", "Another structure of this formula, one from Alexandria in space group Pm too but with its atoms arranged differently, lies 39 meV per atom below the crystal."]}, "run_times": {"this_property": ["r²SCAN single point, 2 runs (10 atoms): 9 s (32 k-points) and 27 s (120 k-points) on 4 vCPUs (AMD EPYC).", "r²SCAN single point with band energies (10 atoms, 32 k-points, bands at 86 k-points): 25 s on 16 vCPUs (AMD EPYC).", "r²SCAN single point with band energies (10 atoms, 32 k-points, bands at 33 k-points): 18 s on 4 vCPUs (AMD EPYC).", "r²SCAN+SOC single point with band energies (10 atoms, 32 k-points, with a search for the band edges over many further k-points): 51 s on 16 vCPUs (AMD EPYC).", "Together these used 24 vCPU-minutes."]}}